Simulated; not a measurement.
{"material": "amorphous Sr₀.₉Hf₀.₁O₁.₁ on monolayer WS₂", "family": "amorphous insulators on monolayer channels", "design": {"channel": "WS2", "host": "Sr", "guest": "Hf", "share": 0.1, "nitrogen": 0}, "what": "one periodic stack of amorphous Sr₀.₉Hf₀.₁O₁.₁ and monolayer WS₂, with two interfaces", "formula": "Hf5Sr47W12H8O61S24", "method": "A stack is periodic, with one perfect trigonal prismatic sheet of 12 formula units between the two faces of a film of the insulator. The film was melted and quenched alone by the learned potential PET-MAD, with every mass set to 25 u, and four hydrogens on each face, which extra anions balance (two H₂O in an oxide). Restraints kept it within 21 Å, the anions apart, and each hydrogen on an anion near its face. That potential, with D3's dispersion, laid the sheet on the film and set the stack's height. Then r²SCAN+rVV10 relaxed its atoms for up to about eight steps at Γ, and r²SCAN at one other k-point lined up the sheet and the film's middle by the potentials at their atoms. The insulator's edges are medians over 6 cells of the glass alone, which PET-MAD quenched and r²SCAN relaxed. They are from PBE0 with 1/ε∞ of exact exchange, in one snapshot of PET-MAD's zero-point and 300 K vibrations. The sheet is cut from the 2H crystal, as r²SCAN+rVV10 relaxes that. Its edges are the free sheet's in HSE06, each moved as spin–orbit coupling moves r²SCAN's. The code is our DFT code, but for the crystal, the spin–orbit shifts and the glass's ε∞, which are VASP's.", "check_against_measurements": {"summary": "This method failed its check, against 20 barriers for holes by photoemission on MoS₂ and WS₂ of one or more layers. A change of insulator was 1.31 eV off (root mean square), where 0.5 was allowed and predicting no change gives 1.28. The values were 1.0 eV off, and the worst, one each of TiO₂ and ZnO, 2.5 eV. Three changes of channel on silica were 0.95 eV off, against 0.57. Six conduction edges by internal photoemission were from 0.4 eV too low to 1.4 eV too high. These figures are from before hydrogen was tethered to the anions in the melt. The channel's gap, which the barrier for electrons subtracts, is unchecked, as are the density, the permittivity and the bonds.", "properties": {}}, "caveats": ["The barriers rest on the dipoles of the film's faces, which the potential and the assumed amount of hydrogen set, and the standard errors leave that out. The potential feels no long-range field, and nothing keeps a film unpolarised. So a stack's barriers are for the film's middle, between faces whose own can differ by 2 eV. An insulator that is grown on a sheet may meet it quite differently, and its screening of the sheet's gap isn't included.", "A stack has a gap if r²SCAN gives it over 0.3 eV at its one k-point. The others are averaged in, and the mean is unsound if they are the majority.", "By our own rule, a cell is partly crystallised if its cations' strongest Bragg peak is over half a perfect crystal's. Glassy ones have 0.15 to 0.4 of it, and some lie between.", "The hybrid's gaps of these glasses can miss those of real films by about 2 eV either way. Silica's is 9.9 eV against a measured 8.9 (Afanas'ev and Stesmans, 2000).", "The quick quench leaves defects in some films, such as molecules of water, or silicon with under four anions."], "this_stack": {"electron_barrier_ev": null, "hole_barrier_ev": null, "r2scan_gap_at_one_k_point_ev": 0.116}, "mean_of_all_stacks": {"electron_barrier_ev": null, "hole_barrier_ev": null, "percent_with_a_gap": 25.0}, "partly_crystallised": false, "strongest_bragg_peak_of_the_cations": 0.488, "closest_pair_across_without_hydrogen": {"atoms": "S–O", "angstrom": 3.1}, "hydrogens_on_no_anion": 0, "oxygens_with_two_or_more_hydrogens": 0, "quench_ps": 15.0, "structure_from_learned_potential": {"lattice_angstrom": [[10.97, 0.0, 0.0], [-5.485, 9.5, 0.0], [0.0, 0.0, 27.377]], "sites_fractional": [["W", 0.1846, 0.6571, 0.0525], ["S", 0.851, 0.3249, 0.9951], ["S", 0.8498, 0.3225, 0.1098], ["W", 0.35, 0.9909, 0.0515], ["S", 0.018, 0.6557, 0.997], ["S", 0.018, 0.6576, 0.1098], ["W", 0.1829, 0.1574, 0.052], ["S", 0.8501, 0.8223, 0.9951], ["S", 0.8501, 0.825, 0.1091], ["W", 0.3505, 0.4913, 0.0524], ["S", 0.0182, 0.1589, 0.9942], ["S", 0.0161, 0.1562, 0.1091], ["W", 0.5167, 0.8229, 0.0505], ["S", 0.1835, 0.4907, 0.9956], ["S", 0.1836, 0.4906, 0.1097], ["W", 0.5174, 0.3246, 0.0525], ["S", 0.1824, 0.9903, 0.9951], ["S", 0.1843, 0.9913, 0.1091], ["W", 0.6834, 0.6567, 0.0522], ["S", 0.3502, 0.3249, 0.9955], ["S", 0.3501, 0.3242, 0.1092], ["W", 0.8525, 0.9913, 0.0509], ["S", 0.5168, 0.6554, 0.9944], ["S", 0.5174, 0.6593, 0.1089], ["W", 0.685, 0.158, 0.0518], ["S", 0.3489, 0.8232, 0.9942], ["S", 0.3526, 0.8266, 0.1075], ["W", 0.8496, 0.4894, 0.0531], ["S", 0.5183, 0.1574, 0.9956], ["S", 0.5174, 0.1572, 0.1088], ["W", 0.0171, 0.824, 0.0527], ["S", 0.6844, 0.4902, 0.9954], ["S", 0.6829, 0.4908, 0.1098], ["W", 0.0169, 0.3233, 0.0524], ["S", 0.6843, 0.9913, 0.9941], ["S", 0.6846, 0.9893, 0.1061], ["O", 0.875, 0.392, 0.6664], ["O", 0.1758, 0.7049, 0.4366], ["O", 0.0299, 0.5555, 0.5532], ["Sr", 0.279, 0.311, 0.6125], ["Sr", 0.2086, 0.4835, 0.2465], ["Hf", 0.7843, 0.8199, 0.5047], ["Sr", 0.8371, 0.9994, 0.3703], ["O", 0.1178, 0.647, 0.7548], ["O", 0.3526, 0.2115, 0.6865], ["Sr", 0.0951, 0.154, 0.4903], ["O", 0.1843, 0.9978, 0.2618], ["Sr", 0.0871, 0.8033, 0.5575], ["Sr", 0.3588, 0.8052, 0.7952], ["O", 0.8345, 0.4699, 0.8584], ["O", 0.3328, 0.9432, 0.7281], ["O", 0.6384, 0.1499, 0.404], ["Sr", 0.1186, 0.1548, 0.7271], ["Sr", 0.5514, 0.7865, 0.269], ["Sr", 0.4366, 0.4458, 0.8687], ["Sr", 0.0864, 0.8578, 0.78], ["O", 0.5258, 0.7442, 0.7563], ["O", 0.0769, 0.1055, 0.3375], ["O", 0.3573, 0.5718, 0.6491], ["O", 0.761, 0.1259, 0.3189], ["O", 0.066, 0.3325, 0.7651], ["Sr", 0.0454, 0.4912, 0.8226], ["O", 0.1892, 0.4085, 0.8748], ["O", 0.9942, 0.8829, 0.4813], ["O", 0.5662, 0.7422, 0.5338], ["Sr", 0.2788, 0.6536, 0.5738], ["O", 0.7229, 0.5171, 0.3553], ["O", 0.5471, 0.1707, 0.2843], ["Hf", 0.2176, 0.0408, 0.3318], ["O", 0.2029, 0.3932, 0.5395], ["O", 0.687, 0.8929, 0.6471], ["Sr", 0.7781, 0.1619, 0.4727], ["O", 0.0559, 0.9157, 0.691], ["Sr", 0.5258, 0.2836, 0.412], ["O", 0.5471, 0.8542, 0.3653], ["O", 0.3652, 0.2517, 0.3479], ["Sr", 0.6151, 0.3214, 0.6518], ["O", 0.1608, 0.7405, 0.8655], ["O", 0.0516, 0.5284, 0.3097], ["O", 0.3646, 0.0109, 0.3749], ["O", 0.7811, 0.826, 0.2991], ["O", 0.9884, 0.9076, 0.8639], ["O", 0.0033, 0.2545, 0.4258], ["Sr", 0.913, 0.662, 0.4235], ["Sr", 0.9377, 0.6374, 0.6873], ["Sr", 0.7772, 0.4784, 0.5307], ["Sr", 0.98, 0.051, 0.2551], ["O", 0.5304, 0.3972, 0.5776], ["Sr", 0.7523, 0.8498, 0.8346], ["O", 0.4055, 0.5304, 0.3014], ["Sr", 0.4607, 0.508, 0.7233], ["O", 0.7324, 0.9074, 0.4498], ["Hf", 0.5493, 0.0368, 0.3392], ["Sr", 0.45, 0.8286, 0.681], ["O", 0.38, 0.9008, 0.5215], ["O", 0.3476, 0.2072, 0.4765], ["Sr", 0.6641, 0.2039, 0.8667], ["Sr", 0.4397, 0.1417, 0.5498], ["Sr", 0.8555, 0.3441, 0.3696], ["O", 0.8529, 0.4265, 0.4529], ["Sr", 0.9434, 0.3191, 0.5904], ["O", 0.0794, 0.8419, 0.3594], ["Sr", 0.2618, 0.0203, 0.8794], ["Sr", 0.0387, 0.1555, 0.8391], ["Sr", 0.4426, 0.1708, 0.7691], ["O", 0.2034, 0.0464, 0.5959], ["O", 0.7988, 0.077, 0.8776], ["O", 0.404, 0.8799, 0.2939], ["Hf", 0.2704, 0.9878, 0.6616], ["O", 0.37, 0.5451, 0.4268], ["Sr", 0.4418, 0.4735, 0.4996], ["Sr", 0.5456, 0.3874, 0.2891], ["O", 0.674, 0.5633, 0.6815], ["Sr", 0.5771, 0.6461, 0.3733], ["Sr", 0.6107, 0.6432, 0.6088], ["O", 0.7949, 0.4851, 0.2421], ["O", 0.4732, 0.0522, 0.6353], ["O", 0.8784, 0.0181, 0.7684], ["O", 0.5148, 0.4153, 0.7922], ["O", 0.707, 0.2278, 0.5509], ["O", 0.2215, 0.119, 0.8054], ["Sr", 0.4694, 0.8022, 0.4545], ["Sr", 0.2395, 0.9422, 0.4505], ["Sr", 0.7793, 0.2355, 0.2415], ["O", 0.7091, 0.3115, 0.7776], ["O", 0.8648, 0.0372, 0.5398], ["Sr", 0.2233, 0.3502, 0.3666], ["Sr", 0.6185, 0.9794, 0.5752], ["Sr", 0.9004, 0.7005, 0.2987], ["O", 0.4721, 0.2582, 0.8962], ["O", 0.2067, 0.7844, 0.6361], ["Sr", 0.7616, 0.8152, 0.7184], ["Sr", 0.0994, 0.4851, 0.4721], ["Hf", 0.7225, 0.4998, 0.805], ["Sr", 0.1266, 0.4857, 0.6947], ["Sr", 0.382, 0.9748, 0.2246], ["O", 0.3433, 0.7127, 0.209], ["O", 0.4503, 0.0188, 0.8363], ["O", 0.0114, 0.2684, 0.2344], ["O", 0.8443, 0.6755, 0.7695], ["Sr", 0.8307, 0.2034, 0.7301], ["O", 0.8449, 0.7545, 0.5713], ["Sr", 0.2443, 0.7358, 0.3533], ["Sr", 0.9051, 0.6869, 0.9008], ["O", 0.6824, 0.6119, 0.8602], ["O", 0.0498, 0.232, 0.6525], ["Sr", 0.945, 0.9879, 0.617], ["O", 0.6306, 0.9967, 0.2138], ["O", 0.7055, 0.6227, 0.4733], ["H", 0.9866, 0.5065, 0.2828], ["H", 0.6443, 0.9717, 0.1815], ["H", 0.3615, 0.7067, 0.1751], ["H", 0.807, 0.51, 0.2081], ["H", 0.2108, 0.7365, 0.8939], ["H", 0.1744, 0.421, 0.9087], ["H", 0.8024, 0.064, 0.9122], ["H", 0.4936, 0.279, 0.9302]]}, "structure_after_r2scan": {"lattice_angstrom": [[10.97, 0.0, 0.0], [-5.485, 9.5, 0.0], [0.0, 0.0, 27.377]], "sites_fractional": [["W", 0.2659, 0.6967, 0.0556], ["S", 0.9331, 0.3636, 0.9988], ["S", 0.9342, 0.3635, 0.1146], ["W", 0.434, 0.0309, 0.0556], ["S", 0.0986, 0.6963, 0.9988], ["S", 0.1007, 0.6968, 0.1138], ["W", 0.2654, 0.1976, 0.0562], ["S", 0.9328, 0.863, 0.9994], ["S", 0.934, 0.8642, 0.1141], ["W", 0.4337, 0.531, 0.0566], ["S", 0.0998, 0.197, 0.9984], ["S", 0.0995, 0.1975, 0.1144], ["W", 0.6005, 0.8643, 0.056], ["S", 0.2665, 0.5294, 0.9989], ["S", 0.2651, 0.529, 0.1129], ["W", 0.5989, 0.3628, 0.0568], ["S", 0.2656, 0.0303, 0.9992], ["S", 0.2669, 0.0307, 0.1132], ["W", 0.7661, 0.6976, 0.0571], ["S", 0.4329, 0.365, 0.9997], ["S", 0.4324, 0.3636, 0.114], ["W", 0.9356, 0.0314, 0.0563], ["S", 0.6004, 0.6972, 0.9991], ["S", 0.5994, 0.6982, 0.1142], ["W", 0.768, 0.1985, 0.0568], ["S", 0.4338, 0.8638, 0.9982], ["S", 0.4326, 0.8643, 0.112], ["W", 0.9336, 0.5294, 0.0566], ["S", 0.6018, 0.198, 0.9991], ["S", 0.5994, 0.1964, 0.1139], ["W", 0.0994, 0.8629, 0.0565], ["S", 0.7654, 0.5295, 0.0003], ["S", 0.7665, 0.5299, 0.1139], ["W", 0.0985, 0.362, 0.0563], ["S", 0.7682, 0.0317, 0.9996], ["S", 0.7698, 0.0317, 0.1132], ["O", 0.8517, 0.3813, 0.6655], ["O", 0.1477, 0.6948, 0.4343], ["O", 0.0024, 0.5447, 0.5508], ["Sr", 0.2519, 0.2988, 0.612], ["Sr", 0.1747, 0.469, 0.2456], ["Hf", 0.7571, 0.8098, 0.5025], ["Sr", 0.8263, 0.001, 0.3672], ["O", 0.0945, 0.6335, 0.755], ["O", 0.3252, 0.1981, 0.6856], ["Sr", 0.0695, 0.1443, 0.4889], ["O", 0.1606, 0.984, 0.2609], ["Sr", 0.0601, 0.7931, 0.5556], ["Sr", 0.3336, 0.7895, 0.7938], ["O", 0.8109, 0.4492, 0.8599], ["O", 0.3019, 0.9278, 0.7272], ["O", 0.6145, 0.1424, 0.4016], ["Sr", 0.0968, 0.1452, 0.7275], ["Sr", 0.5271, 0.7686, 0.2716], ["Sr", 0.3842, 0.3909, 0.8567], ["Sr", 0.0631, 0.8417, 0.7784], ["O", 0.5066, 0.7323, 0.7564], ["O", 0.0621, 0.1114, 0.331], ["O", 0.3328, 0.5634, 0.6482], ["O", 0.7408, 0.1223, 0.3166], ["O", 0.0406, 0.3176, 0.765], ["Sr", 0.0213, 0.4743, 0.8219], ["O", 0.1561, 0.3865, 0.8762], ["O", 0.9674, 0.8729, 0.4798], ["O", 0.542, 0.7366, 0.5315], ["Sr", 0.2507, 0.6447, 0.5736], ["O", 0.6991, 0.5156, 0.3556], ["O", 0.5184, 0.1568, 0.2814], ["Hf", 0.1962, 0.0366, 0.3305], ["O", 0.1706, 0.3787, 0.5391], ["O", 0.663, 0.8838, 0.6463], ["Sr", 0.7514, 0.1519, 0.4711], ["O", 0.0285, 0.9043, 0.6912], ["Sr", 0.5129, 0.286, 0.4139], ["O", 0.5244, 0.8471, 0.3629], ["O", 0.347, 0.2427, 0.3499], ["Sr", 0.5916, 0.3101, 0.6491], ["O", 0.1369, 0.7266, 0.8662], ["O", 0.0234, 0.5168, 0.3067], ["O", 0.338, 0.9946, 0.372], ["O", 0.7684, 0.8296, 0.2937], ["O", 0.9664, 0.891, 0.8626], ["O", 0.9765, 0.2439, 0.4232], ["Sr", 0.8909, 0.6544, 0.4236], ["Sr", 0.9152, 0.6257, 0.6848], ["Sr", 0.7499, 0.4678, 0.5296], ["Sr", 0.9609, 0.0411, 0.2515], ["O", 0.5025, 0.3861, 0.5767], ["Sr", 0.7167, 0.8161, 0.8299], ["O", 0.375, 0.5136, 0.2975], ["Sr", 0.4437, 0.4992, 0.7194], ["O", 0.7028, 0.8834, 0.4432], ["Hf", 0.5268, 0.0306, 0.3379], ["Sr", 0.4264, 0.8187, 0.6804], ["O", 0.3483, 0.8893, 0.5199], ["O", 0.3226, 0.1993, 0.4758], ["Sr", 0.639, 0.1799, 0.8622], ["Sr", 0.4107, 0.1295, 0.5491], ["Sr", 0.8367, 0.3369, 0.3689], ["O", 0.8239, 0.4136, 0.4516], ["Sr", 0.9189, 0.3102, 0.5891], ["O", 0.0519, 0.8432, 0.3596], ["Sr", 0.2395, 0.0095, 0.8791], ["Sr", 0.0006, 0.132, 0.8391], ["Sr", 0.4196, 0.1562, 0.7662], ["O", 0.1753, 0.0349, 0.5954], ["O", 0.7537, 0.0353, 0.8765], ["O", 0.3844, 0.8669, 0.2931], ["Hf", 0.242, 0.9746, 0.6601], ["O", 0.3487, 0.5408, 0.4275], ["Sr", 0.4135, 0.4624, 0.5003], ["Sr", 0.5205, 0.3818, 0.2905], ["O", 0.6572, 0.5573, 0.6778], ["Sr", 0.5725, 0.6512, 0.3841], ["Sr", 0.5863, 0.6347, 0.6064], ["O", 0.7772, 0.4723, 0.2442], ["O", 0.4442, 0.0375, 0.6342], ["O", 0.8569, 0.0018, 0.7683], ["O", 0.4999, 0.4015, 0.785], ["O", 0.6807, 0.2176, 0.5504], ["O", 0.2164, 0.1397, 0.8128], ["Sr", 0.4374, 0.7928, 0.454], ["Sr", 0.2138, 0.936, 0.4483], ["Sr", 0.7488, 0.2194, 0.2391], ["O", 0.6871, 0.2921, 0.778], ["O", 0.8334, 0.0216, 0.5358], ["Sr", 0.2115, 0.3504, 0.3666], ["Sr", 0.5919, 0.9685, 0.574], ["Sr", 0.8764, 0.6939, 0.2986], ["O", 0.4561, 0.2377, 0.9], ["O", 0.1746, 0.7708, 0.6352], ["Sr", 0.7463, 0.8059, 0.7152], ["Sr", 0.0723, 0.475, 0.4712], ["Hf", 0.6999, 0.4809, 0.8054], ["Sr", 0.1024, 0.4724, 0.6946], ["Sr", 0.3568, 0.961, 0.2251], ["O", 0.3052, 0.6978, 0.2087], ["O", 0.4178, 0.0035, 0.834], ["O", 0.9826, 0.2532, 0.2175], ["O", 0.8196, 0.6603, 0.7716], ["Sr", 0.8092, 0.1889, 0.7269], ["O", 0.8169, 0.7437, 0.5681], ["Sr", 0.2155, 0.7293, 0.3514], ["Sr", 0.8841, 0.6699, 0.8988], ["O", 0.6482, 0.5789, 0.8612], ["O", 0.0223, 0.22, 0.6534], ["Sr", 0.92, 0.9786, 0.6145], ["O", 0.5976, 0.9778, 0.2089], ["O", 0.6755, 0.6099, 0.4706], ["H", 0.952, 0.4976, 0.2819], ["H", 0.6279, 0.9473, 0.181], ["H", 0.3478, 0.7091, 0.1772], ["H", 0.7952, 0.5018, 0.2105], ["H", 0.1894, 0.7205, 0.8935], ["H", 0.1497, 0.4077, 0.9099], ["H", 0.7588, 0.0216, 0.9111], ["H", 0.5204, 0.3116, 0.9215]]}, "definitions": "The barrier for holes is the channel's valence edge less the insulator's, and that for electrons is the insulator's conduction edge less the channel's. By our own rule, the glass's valence edge passes over one filled level for every 20 anions, which in oxides usually puts it 0.2 to 0.7 eV under the highest, and with nitrogen can put it further. Its conduction edge passes over up to as many empty levels that are spread over fewer than ten atoms.", "notes_on_the_results": {"why_null": "Most of this design's stacks have no gap, so charge can cross their interfaces and pin the line-up. The mean barriers are left null, as are those of each stack with no gap."}, "run_times": ["r²SCAN and HSE06 on the channel in our DFT code, 2 runs (3 to 12 atoms): 22 to 28 s each on 16 vCPUs (AMD EPYC, Intel Xeon).", "melt, quench and vibrations of the glass with PET-MAD, 6 runs (101 atoms): 1,676 to 2,300 s each on 4 vCPUs (AMD EPYC).", "r²SCAN relaxation of the glass in our DFT code, 6 runs (101 atoms): 177 to 841 s each on 16 vCPUs (AMD EPYC, Intel Xeon).", "levels of the glass in our DFT code, once with HSE06 and twice with dielectric-dependent PBE0, 6 runs (101 atoms): 343 to 784 s each on 16 vCPUs (AMD EPYC).", "melt and quench of the film with PET-MAD, 16 runs (121 atoms): 1,746 to 2,391 s each on 4 vCPUs (AMD EPYC).", "relaxation of the sheet on the film with PET-MAD and D3, 16 runs (157 atoms): 181 to 822 s each on 4 vCPUs (AMD EPYC, Intel Xeon).", "r²SCAN+rVV10 relaxation of the stack in our DFT code, 16 runs (157 atoms): 100 to 412 s each on 16 vCPUs (AMD EPYC, Intel Xeon)."]}